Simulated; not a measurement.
{"material": "amorphous Ga₆₆In₂₃Si₁₁ oxide", "family": "amorphous oxide semiconductors", "design": {"base": "Ga", "second": "Si", "second_percent": 11, "third": "In", "third_percent": 23, "fourth": null, "fourth_percent": 0}, "nominal_atomic_percent": {"Ga": 25.83, "In": 9.0, "O": 60.86, "Si": 4.31}, "method": "The learned potential PET-MAD-S 1.6 cooled 6 melts of about 98 atoms (starting temperature 3100 to 3700 K) at 69 to 81 K/ps, with its pressure corrected to DFT's, to 45% of their starting temperature, and then to 300 K in a few ps. r²SCAN+rVV10 then relaxed each glass's atoms and volume at 0 K. Springs kept the hot anions from pairing. So fast a quench leaves more disorder than a real glass has, and the composition may really crystallise or unmix. VASP then calculated the cells in r²SCAN+rVV10 at one k-point, without spin. A cell counts as relaxed if no force is over 0.15 eV/Å. A learned potential proposes how the ions follow a strain or a field, and directions in which it slides are pinned. That can leave one cell's modulus a fifth too high. The moduli are Voigt's averages, an upper bound. Neighbours are counted within 1.32 times the cation's usual distance to its three nearest anions, and their means are over the cations. The mean bond length averages each kind of bond's median. The formation energy is from the elements' crystals and molecules, whose runs had their own cutoff and k-meshes, with no correction. The electrons' responses are plain r²SCAN's. The spectrum is of independent electrons on a finer mesh, with the empty bands raised by HSE06's shift. Tauc's line is fitted where α is 30,000 to 200,000 per cm, and no gap is given where it ends well below the cells' lowest transitions. The index is at 633 nm, from ε∞ in a finite field, with that spectrum's dispersion.", "check_against_measurements": {"summary": "Against measurements on dense films and bulk glasses of oxides and oxynitrides, this method's mean error, and its root-mean-square error in a change, were: density 1% low and 5% (45 cases); Young's modulus 18% low and 21% (29 cases); index 1% high and 3% (34 cases); dielectric constant κ 3% low and 37% (76 cases); Tauc gap 13% low and 23% (31 cases, and 1 with no value). Over amorphous materials of all sorts, they were 1% high and 2% for 50 bond lengths, and 1% high and 13% for 53 coordination numbers. No formation energy or thermal conductivity was compared.", "properties": {"density": {"bar": "met", "least_change_taken_as_resolved": "12%"}, "Young's modulus": {"bar": "missed, with an error in a change of 21% (23% among films), against a bar of 11% and 64% for predicting no change", "least_change_taken_as_resolved": "26%"}, "refractive index": {"bar": "missed, with an error in a change of 4.1% among films, against a bar of 3.5% and 19% for predicting no change", "least_change_taken_as_resolved": "7%"}, "dielectric constant κ": {"bar": "missed, with an error in a change of 37% (45% among films), against a bar of 15% and 90% for predicting no change", "least_change_taken_as_resolved": "57%"}, "mean bond length": {"bar": "missed, with an error in a change of 2.7% among films, against a bar of 2% and 22% for predicting no change", "least_change_taken_as_resolved": "4%"}, "mean coordination number": {"bar": "missed, with an error in a change of 13% (15% among films), against a bar of 10% and 69% for predicting no change", "least_change_taken_as_resolved": "17%"}}}, "density_g_per_cm3": {"mean": 5.277, "standard_error": 0.035, "cells": 6}, "youngs_modulus_gpa": {"mean": 107.858, "standard_error": 2.009, "cells": 6}, "refractive_index": {"mean": 1.888, "standard_error": 0.005, "cells": 4}, "static_dielectric_constant": {"mean": 11.119, "standard_error": 0.485, "cells": 4}, "mean_coordination": {"mean": 4.694, "standard_error": 0.029, "cells": 6}, "mean_bond_length_angstrom": {"mean": 1.932, "standard_error": 0.003, "cells": 6}, "formation_energy_ev_per_atom": {"mean": -2.067, "standard_error": 0.008, "cells": 6}, "reuss_lower_bound_on_youngs_modulus_gpa": 100.421, "neighbours": {"Ga": {"O": {"number": 4.53, "median_distance_angstrom": 1.887}}, "In": {"O": {"number": 5.491, "median_distance_angstrom": 2.141}}, "O": {"Ga": {"number": 1.921, "median_distance_angstrom": 1.887}, "In": {"number": 0.817, "median_distance_angstrom": 2.141}, "Si": {"number": 0.281, "median_distance_angstrom": 1.633}}, "Si": {"O": {"number": 4.0, "median_distance_angstrom": 1.633}}}, "notes_on_the_results": {"remarks": ["HSE06's highest filled and lowest empty levels at Γ, which may be a defect's, lie 3.08, 3.37, 3.54, 3.21 eV apart in the cells. It puts the six levels on each side of the gap 1.20 eV further apart, on average, than r²SCAN does.", "No Tauc gap is given, since the fitted line ends below the cells' lowest transitions.", "The cells' own indices are 1.889, 1.901, 1.885, 1.876, and those cells' mean density is 5.295 g/cm³."]}, "run_times": ["melt and quench on the learned potential PET-MAD-S 1.6 (with VASP's single points, to correct its pressure), 6 runs (97 to 100 atoms): 1,640 to 4,463 s each on 16 vCPUs (AMD EPYC, Intel Xeon).", "r²SCAN+rVV10 relaxation in VASP, 6 runs (97 to 100 atoms): 709 to 7,158 s each on 16 vCPUs (AMD EPYC, Intel Xeon).", "r²SCAN response to a field in VASP, 4 runs (97 to 100 atoms): 1,266 to 3,177 s each on 16 vCPUs (AMD EPYC, Intel Xeon).", "r²SCAN+rVV10 force constants in VASP, 4 runs (97 to 100 atoms): 1,753 to 2,754 s each on 16 vCPUs (AMD EPYC).", "r²SCAN+rVV10 elastic constants in VASP, 6 runs (97 to 100 atoms): 2,399 to 3,084 s each on 16 vCPUs (AMD EPYC, Intel Xeon).", "HSE06 levels in VASP, 4 runs (97 to 100 atoms): 277 to 437 s each on 16 vCPUs (AMD EPYC).", "r²SCAN optical spectrum in VASP, 4 runs (97 to 100 atoms): 1,349 to 6,411 s each on 16 vCPUs (AMD EPYC, Intel Xeon)."]}